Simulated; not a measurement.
{"material": "amorphous Zn₄₈Sn₂₈Si₁₈In₆ oxide", "family": "amorphous oxide semiconductors", "design": {"base": "Zn", "second": "In", "second_percent": 6, "third": "Si", "third_percent": 18, "fourth": "Sn", "fourth_percent": 28}, "nominal_atomic_percent": {"In": 2.41, "O": 59.84, "Si": 7.23, "Sn": 11.24, "Zn": 19.28}, "method": "The learned potential PET-MAD-S 1.6 cooled 6 melts of about 99 atoms (starting temperature 3100 to 3700 K) at 69 to 81 K/ps, with its pressure corrected to DFT's, to 45% of their starting temperature, and then to 300 K in a few ps. r²SCAN+rVV10 then relaxed each glass's atoms and volume at 0 K. Springs kept the hot anions from pairing. So fast a quench leaves more disorder than a real glass has, and the composition may really crystallise or unmix. VASP then calculated the cells in r²SCAN+rVV10 at one k-point, without spin. A cell counts as relaxed if no force is over 0.15 eV/Å. A learned potential proposes how the ions follow a strain or a field, and directions in which it slides are pinned. That can leave one cell's modulus a fifth too high. The moduli are Voigt's averages, an upper bound. Neighbours are counted within 1.32 times the cation's usual distance to its three nearest anions, and their means are over the cations. The mean bond length averages each kind of bond's median. The formation energy is from the elements' crystals and molecules, whose runs had their own cutoff and k-meshes, with no correction. The electrons' responses are plain r²SCAN's. ε∞ is from our DFT code, by perturbation theory on a 3×3×3 mesh, with the cells as VASP had relaxed them. The ions' part of κ is VASP's, with Born charges from a finite field at one k-point. The spectrum is VASP's, of independent electrons on a 3×3×3 mesh, with the empty bands raised by HSE06's shift. Tauc's line is fitted where α is 30,000 to 200,000 per cm, and no gap is given where it ends well below the cells' lowest transitions. The index is at 633 nm, from our DFT code's ε∞, with that spectrum's dispersion.", "check_against_measurements": {"summary": "Against measurements on dense films and bulk glasses of oxides and oxynitrides, this method's mean error, and its root-mean-square error in a change, were: density 1% low and 5% (45 cases); Young's modulus 18% low and 21% (29 cases); index 1% high and 3% (34 cases); dielectric constant κ 3% low and 37% (76 cases); Tauc gap 13% low and 23% (31 cases, and 1 with no value). Over amorphous materials of all sorts, they were 1% high and 2% for 50 bond lengths, and 1% high and 13% for 53 coordination numbers. No formation energy or thermal conductivity was compared. Those cases had ε∞ from VASP's finite field at one k-point, so the index and κ with our DFT code's ε∞ haven't been compared with measurements.", "properties": {"density": {"bar": "met", "least_change_taken_as_resolved": "12%"}, "Young's modulus": {"bar": "missed, with an error in a change of 21% (23% among films), against a bar of 11% and 64% for predicting no change", "least_change_taken_as_resolved": "26%"}, "refractive index": {"bar": "missed, with an error in a change of 4.1% among films, against a bar of 3.5% and 19% for predicting no change", "least_change_taken_as_resolved": "7%"}, "dielectric constant κ": {"bar": "missed, with an error in a change of 37% (45% among films), against a bar of 15% and 90% for predicting no change", "least_change_taken_as_resolved": "57%"}, "mean bond length": {"bar": "missed, with an error in a change of 2.7% among films, against a bar of 2% and 22% for predicting no change", "least_change_taken_as_resolved": "4%"}, "mean coordination number": {"bar": "missed, with an error in a change of 13% (15% among films), against a bar of 10% and 69% for predicting no change", "least_change_taken_as_resolved": "17%"}}}, "density_g_per_cm3": {"mean": 5.396, "standard_error": 0.032, "cells": 6}, "youngs_modulus_gpa": {"mean": 94.66, "standard_error": 4.873, "cells": 6}, "refractive_index": {"mean": 1.971, "standard_error": 0.008, "cells": 4}, "static_dielectric_constant": {"mean": 12.478, "standard_error": 0.698, "cells": 4}, "mean_coordination": {"mean": 4.795, "standard_error": 0.035, "cells": 6}, "mean_bond_length_angstrom": {"mean": 1.977, "standard_error": 0.003, "cells": 6}, "formation_energy_ev_per_atom": {"mean": -1.936, "standard_error": 0.006, "cells": 6}, "reuss_lower_bound_on_youngs_modulus_gpa": 87.643, "neighbours": {"In": {"O": {"number": 5.571, "median_distance_angstrom": 2.163}}, "O": {"In": {"number": 0.219, "median_distance_angstrom": 2.163}, "Si": {"number": 0.483, "median_distance_angstrom": 1.631}, "Sn": {"number": 1.067, "median_distance_angstrom": 2.057}, "Zn": {"number": 1.449, "median_distance_angstrom": 2.005}}, "Si": {"O": {"number": 4.0, "median_distance_angstrom": 1.631}}, "Sn": {"O": {"number": 5.672, "median_distance_angstrom": 2.057}}, "Zn": {"O": {"number": 4.487, "median_distance_angstrom": 2.005}}}, "notes_on_the_results": {"remarks": ["HSE06's highest filled and lowest empty levels at Γ, which may be a defect's, lie 2.75, 2.78, 2.72, 2.53 eV apart in the cells. It puts the six levels on each side of the gap 1.23 eV further apart, on average, than r²SCAN does.", "No Tauc gap is given, since the fitted line ends below the cells' lowest transitions.", "The cells' own indices are 1.948, 1.978, 1.974, 1.982, and those cells' mean density is 5.405 g/cm³."]}, "run_times": ["r²SCAN response to a field in our DFT code, 4 runs (97 to 102 atoms): 25 to 38 s each on one H100."]}